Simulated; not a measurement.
{"film": "amorphous In–Ga–Zn oxide (In:Ga:Zn = 4:2:3)", "defect": "one or two trapped holes", "method": "Plane-wave PAW DFT in our DFT code, at the one k-point (¼, ¼, ¼) and at the film's own fixed lattice. r²SCAN found the structures, with the middle of a smooth cutoff at 330 eV in the searches and then at 540 eV. HSE06, DD-PBE0 and HISS are single points at those structures, at 510 eV. DD-PBE0 has 1/ε∞ = 0.267 of exact exchange, by the film's calculated ε∞, and HISS is a double range-separated hybrid. An even number of electrons was relaxed without spin, and then tested for a lower magnetic state in r²SCAN, but not in the hybrids. \"HSE06, relaxed\" is no single point, but has each structure converged again in HSE06. At each charge DFT relaxed starting structures about the site. Where a first round of those gave a form of the wanted sort, with an even number of electrons, a learned potential proposed more. The lowest form of that sort was taken, which needn't be the lowest in the cell. Where hops were searched, it then settled, step by step, into any lower minimum that it reaches with its charge kept, either over less than 0.2 eV or, if that minimum is no hop away, by a way no higher than its lowest hop. The film wasn't annealed about it. No atom comes or goes, and charge 0 is the perfect film. At +2 two O are bonded, as a peroxide. The first starts lay within about 3.5 Å of the chosen O, and were followed wherever they relaxed to. At +1 one hole is trapped, within 4.2 Å of the chosen O, and may lie on other atoms. A single hole counts as trapped if two atoms have at least 0.45 of its spin in r²SCAN, by Hirshfeld's moments. r²SCAN tends to spread a hole, and to distort the film too little about it. It may find none where a hybrid would, and the hybrids' single points may bind one too weakly. That, or a missed form, would make the correlation energy U too low. So a hole was also relaxed in HSE06 directly, with the metals pushed back from one O near the defect, and the spin set there. It began from r²SCAN's lowest minimum, or from the form with no hole, and r²SCAN's starts may include its result. In \"HSE06, relaxed\", levels and comparisons between sites take the lower of the two forms, unless that hole went over 4.2 Å away. Where it's over 0.1 eV the lower, those comparisons leave out the other methods' values that involve this charge, as a film's means always do. They leave out those values in every method where HSE06's hole didn't stay at the defect, and r²SCAN's lies over 0.2 eV above one that spread or went elsewhere. A formation energy has the Fermi level at the same method's conduction edge and has Kumagai and Oba's correction for a charge's images. A level (q/q′) is the Fermi level at which those charges' lowest forms tie. Unless they say otherwise, levels are counted from the same method's conduction edge in the perfect cell, with its atoms at rest, so a positive one is in the band. The valence edge is that cell's highest filled level, and a level under it means that the holes would rather be in the band. Two charges' forms may lie at different places, and what is calculated from both then includes the energy of that move. A site that has no such form, as one that traps nothing, has no value. Two sites that lead to one form count once. Each quantity is over the sites that have it in all the methods shown, if there are at least four, and a method that lacks over a fifth of its sites isn't shown. Any groups are by the metals about the defect's anion, or for a level or a filling about the O that was taken out.", "film's_making": "The film is modelled by 6 cubic, periodic and stoichiometric cells of 168 atoms, with no surface and no hydrogen of their own. A learned potential cooled each from a melt, at 10 K/ps from 1,900 to 700 K, at no pressure. 2 more of this film's cells were dropped for beginning to crystallise. r²SCAN relaxed the cells to zero pressure, though a cube keeps a shear stress of about 1 GPa, and aged them: it put a vacancy (neutral, and +2) or a proton at each O, or a hydride beside each metal atom, relaxed, undid that and relaxed again, and kept any form that was over 0.04 eV lower with no O–O or metal–metal bond. A wider search can still find lower ones. A sputtered or ALD film isn't made so, and its structure may differ.", "known_errors": {"levels": "At 30 sites of ten such defects in three compositions, r²SCAN's search was repeated with up to twice the starts and other random shakes. Of their 55 forms, 51 kept their energy within 0.05 eV. The other four differed by 0.3 to 0.5 eV (20 to 35% of r²SCAN's mean gap), two each way, so a search can miss a lower form. In cells four times as large, relaxed again in r²SCAN at the lower cutoff and with no new search, 55 formation energies moved by 0.13 eV, and 39 levels by 0.12 (root mean squares; both about 9% of that gap). Those of charged added O, of two holes and of two trapped electrons moved by up to 0.5. One lone hole spread further there. At the same structures, 16 r²SCAN levels differed in VASP by 0.04 eV, and 47 formation energies by 0.08 (root mean squares; 3 and 6% of that gap). From each method's conduction edge, 27 two-electron levels of added O, and of N, F or Cl in an O's place, lay on average 0.60 eV higher in r²SCAN than in the RPA with G₀W₀'s edge, and 0.42 higher in HSE06 (20 and 14% of G₀W₀'s gap). DD-PBE0's and HISS's differed from the RPA's by 2 and 4% of it (root mean squares)."}, "lab_check": {"levels": "No energy or level of this defect in an amorphous film was compared with a measurement, so those and their trends with composition are unchecked. We found no sound measured energy of a peroxide of In, Ga or Zn. In crystals, the enthalpies of making Li₂O₂, SrO₂ and BaO₂ from their metals' oxides and O₂ were compared with measured ones, at 298 K and with r²SCAN's harmonic modes. HSE06's were too high by 0.29 eV for each added O (a root mean square; 49% of their size), which misses our bar of 0.2 eV, DD-PBE0's by 49%, HISS's by 41% and r²SCAN's by 27%. HSE06's changes between metals were off by 17% of the measured changes, within our bar of 50%. In crystalline β-Ga₂O₃ a spin resonance is put down to a hole that traps itself on one O, though that is disputed. r²SCAN's search found none there, which is a miss. HSE06's direct relaxation was added after that, and so doesn't count, but traps one, with its level 0.14 eV (3% of the gap) over the valence edge. HSE06's gap of amorphous InGaZnO₄ is 21% under measured ones, and DD-PBE0's and HISS's are 8 to 9% over."}, "density_g/cm³": 6.04, "sites": "6 in 6 cells, each an O that was chosen for having the largest share of its cell's highest filled level in r²SCAN", "of_which_are_in_a_lower_form_of_their_cell,_to_which_the_defect_led,_and_needn't_be_typical": 1, "mean_gap_eV": {"r²SCAN": 1.1, "HSE06": 2.19, "DD-PBE0": 3.05, "HISS": 3.11, "HSE06, relaxed": 2.25}, "sites_with_a_form_from_r²SCAN's_search,_by_charge": {"+2": 6, "+1": 6}, "the level (+2/0) from the conduction edge, in eV": {"sites": 6, "mean": {"r²SCAN": -1.24, "HSE06": -1.42, "DD-PBE0": -1.8, "HISS": -1.87, "HSE06, relaxed": -1.45}, "standard_deviation": {"r²SCAN": 0.16, "HSE06": 0.17, "DD-PBE0": 0.17, "HISS": 0.19, "HSE06, relaxed": 0.17}, "least": {"r²SCAN": -1.43, "HSE06": -1.59, "DD-PBE0": -1.95, "HISS": -2.02, "HSE06, relaxed": -1.61}, "most": {"r²SCAN": -0.96, "HSE06": -1.11, "DD-PBE0": -1.48, "HISS": -1.51, "HSE06, relaxed": -1.13}}, "the level (+2/+1) from the conduction edge, in eV": {"sites": 5, "mean": {"HSE06, relaxed": -1.18}, "standard_deviation": {"HSE06, relaxed": 0.27}, "least": {"HSE06, relaxed": -1.44}, "most": {"HSE06, relaxed": -0.74}}, "the level (+1/0) from the conduction edge, in eV": {"sites": 5, "mean": {"HSE06, relaxed": -1.64}, "standard_deviation": {"HSE06, relaxed": 0.12}, "least": {"HSE06, relaxed": -1.77}, "most": {"HSE06, relaxed": -1.52}}, "the level (+2/0) over the valence edge, in eV": {"sites": 6, "mean": {"r²SCAN": -0.15, "HSE06": 0.77, "DD-PBE0": 1.25, "HISS": 1.24, "HSE06, relaxed": 0.8}, "standard_deviation": {"r²SCAN": 0.17, "HSE06": 0.15, "DD-PBE0": 0.15, "HISS": 0.17, "HSE06, relaxed": 0.14}, "least": {"r²SCAN": -0.43, "HSE06": 0.53, "DD-PBE0": 1.01, "HISS": 1.0, "HSE06, relaxed": 0.58}, "most": {"r²SCAN": 0.07, "HSE06": 0.98, "DD-PBE0": 1.47, "HISS": 1.51, "HSE06, relaxed": 1.01}}, "the level (+2/+1) over the valence edge, in eV": {"sites": 5, "mean": {"HSE06, relaxed": 1.07}, "standard_deviation": {"HSE06, relaxed": 0.21}, "least": {"HSE06, relaxed": 0.83}, "most": {"HSE06, relaxed": 1.4}}, "the level (+1/0) over the valence edge, in eV": {"sites": 5, "mean": {"HSE06, relaxed": 0.62}, "standard_deviation": {"HSE06, relaxed": 0.11}, "least": {"HSE06, relaxed": 0.44}, "most": {"HSE06, relaxed": 0.72}}, "the correlation energy U, which is the second electron's level less the first's, in eV": {"sites": 5, "mean": {"HSE06, relaxed": -0.46}, "standard_deviation": {"HSE06, relaxed": 0.27}, "least": {"HSE06, relaxed": -0.78}, "most": {"HSE06, relaxed": -0.14}}, "the formation energy at charge +2, in eV": {"sites": 6, "mean": {"r²SCAN": 2.49, "HSE06": 2.84, "DD-PBE0": 3.59, "HISS": 3.75, "HSE06, relaxed": 2.89}, "standard_deviation": {"r²SCAN": 0.32, "HSE06": 0.34, "DD-PBE0": 0.34, "HISS": 0.39, "HSE06, relaxed": 0.33}, "least": {"r²SCAN": 1.91, "HSE06": 2.22, "DD-PBE0": 2.96, "HISS": 3.02, "HSE06, relaxed": 2.26}, "most": {"r²SCAN": 2.85, "HSE06": 3.18, "DD-PBE0": 3.91, "HISS": 4.05, "HSE06, relaxed": 3.23}}, "the formation energy at charge +1, in eV": {"sites": 5, "mean": {"HSE06, relaxed": 1.64}, "standard_deviation": {"HSE06, relaxed": 0.12}, "least": {"HSE06, relaxed": 1.52}, "most": {"HSE06, relaxed": 1.77}}}